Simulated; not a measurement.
{"series": "SiI2OCH3* → SiIOCH3* + I*, on the clean faces of conductors", "what_changes": "the face", "about": "These values are gathered from the members' own records, and the series may have further members that aren't given here. A pair of members is compared in the methods that have both. The methods disagree on it if two put it in opposite orders, each by more than any stated margin, and it's otherwise too close to tell if one is within that margin. Signs are counted likewise. A percentage is null where the mean size is within the margin. Agreement between methods doesn't show that they're right.", "quantities": [{"quantity": "the reaction's energy, in eV", "methods_and_checks": ["Plane-wave PAW DFT. rev-vdW-DF2 made the structures and vibrations, from starts that learned potentials proposed, and r²SCAN+rVV10, optB88-vdW and RPBE are single points on those structures. optB88-vdW is close kin to rev-vdW-DF2, so their agreement shows little, and RPBE has no dispersion, so it binds large fragments too weakly. A star marks what is adsorbed. Each fragment is alone in its cell on a clean face, where a film that grows is crowded and rough. Energies are electronic, with no zero-point energy unless they say so. Against 9 binding energies of H, O and small molecules on Ru, Rh and Ir, derived from measurements, the mean absolute error was 0.33 eV (29% of the mean size) in rev-vdW-DF2, 0.49 (43%) in r²SCAN+rVV10, 0.33 (29%) in optB88-vdW and 0.29 (25%) in RPBE. In rev-vdW-DF2, all of them were too strong. RPBE's error is mostly that of NH₃ and two alkanes, which it binds too weakly or not at all. In rev-vdW-DF2, 7 differences between them of over 0.2 eV (0.61 on average) were 25% off, and 100% had the right sign. So rev-vdW-DF2 missed our pass mark (0.2 eV and 25%, with differences under 50% off and 85% right in sign). Trends between faces are barely tested. No measured case had a halogen, a precursor or a large ligand, or was on Mo or a compound."], "members": [{"member": "HfSi(210)", "rev-vdW-DF2": -0.25, "r²SCAN+rVV10": -0.22, "optB88-vdW": -0.24, "RPBE": -0.18}, {"member": "NbSi₂(10-12)", "note": "SiIOCH3* moves an atom of the slab by 1.08 Å, so it doesn't simply lie on the face as that was cut.", "rev-vdW-DF2": -0.41, "r²SCAN+rVV10": -0.47, "optB88-vdW": -0.38, "RPBE": -0.24}, {"member": "TaSi₂(10-12)", "note": "SiIOCH3* has a pose 0.47 eV lower in rev-vdW-DF2 that counts as broken, though its Si–I distance is only 3.41 Å, so its energy depends on where a bond is taken to end. I* moves an atom of the slab by 1.39 Å, so it doesn't simply lie on the face as that was cut.", "rev-vdW-DF2": -0.4, "r²SCAN+rVV10": -0.43, "optB88-vdW": -0.32, "RPBE": -0.08}, {"member": "ZrSi₂(021)", "rev-vdW-DF2": -0.65, "r²SCAN+rVV10": -0.73, "optB88-vdW": -0.54, "RPBE": -0.73}], "agreement": {"margin": 0.05, "all methods but RPBE": {"on_each_member's_sign": {"agree": 4, "disagree": 0}, "on_each_pair's_order": {"agree": 5, "disagree": 0, "too_close_to_tell": 1}}, "all methods": {"on_each_member's_sign": {"agree": 4, "disagree": 0}, "on_each_pair's_order": {"agree": 4, "disagree": 1, "too_close_to_tell": 1}}, "r²SCAN+rVV10 against rev-vdW-DF2": {"on_each_member's_sign": {"agree": 4, "disagree": 0}, "on_each_pair's_order": {"agree": 5, "disagree": 0, "too_close_to_tell": 1}, "mean_difference": -0.035, "mean_absolute_difference_as_percent_of_the_mean_size": 11.7, "mean_absolute_difference_in_changes_between_members_as_percent_of_their_mean_size": 29.8}, "optB88-vdW against rev-vdW-DF2": {"on_each_member's_sign": {"agree": 4, "disagree": 0}, "on_each_pair's_order": {"agree": 5, "disagree": 0, "too_close_to_tell": 1}, "mean_difference": 0.0575, "mean_absolute_difference_as_percent_of_the_mean_size": 13.5, "mean_absolute_difference_in_changes_between_members_as_percent_of_their_mean_size": 28.9}, "RPBE against rev-vdW-DF2": {"on_each_member's_sign": {"agree": 4, "disagree": 0}, "on_each_pair's_order": {"agree": 4, "disagree": 1, "too_close_to_tell": 1}, "mean_difference": 0.12, "mean_absolute_difference_as_percent_of_the_mean_size": 37.4, "mean_absolute_difference_in_changes_between_members_as_percent_of_their_mean_size": 107.4}}}, {"quantity": "the barrier, as the rise from the reactants to the highest of them, the top and the products, in eV", "methods_and_checks": ["Plane-wave PAW DFT. rev-vdW-DF2 made the structures and vibrations, from starts that learned potentials proposed, and r²SCAN+rVV10, optB88-vdW and RPBE are single points on those structures. optB88-vdW is close kin to rev-vdW-DF2, so their agreement shows little, and RPBE has no dispersion, so it binds large fragments too weakly. A star marks what is adsorbed. Each fragment is alone in its cell on a clean face, where a film that grows is crowded and rough. Energies are electronic, with no zero-point energy unless they say so. Against 15 barriers of small molecules on Ru, Rh, Ir and NiAl, derived from measurements (three are those of functionals that match molecular beams, one of them RPBE), the mean absolute error was 0.41 eV (46% of the mean size) in rev-vdW-DF2, 0.50 (55%) in r²SCAN+rVV10, 0.35 (39%) in optB88-vdW and 0.16 (18%) in RPBE. On average rev-vdW-DF2 put the 7 from the gas 0.56 eV (77%) too low, the 5 splittings on the surface 0.29 eV (31%) too low and the 3 recombinations 0.28 eV (22%) too high. In rev-vdW-DF2, 29 differences between them of over 0.2 eV (0.87 on average) were 58% off, and 86% had the right sign. So rev-vdW-DF2 missed our pass mark (0.2 eV and 25%, with differences under 50% off and 85% right in sign). RPBE met it. Trends between faces are barely tested. No measured case had a halogen, a precursor or a large ligand, or was on Mo or a silicide."], "members": [{"member": "HfSi(210)", "rev-vdW-DF2": 0.09, "r²SCAN+rVV10": 0.13, "optB88-vdW": 0.09, "RPBE": 0.0}, {"member": "NbSi₂(10-12)", "note": "SiIOCH3* moves an atom of the slab by 1.08 Å, so it doesn't simply lie on the face as that was cut.", "rev-vdW-DF2": 0.09, "r²SCAN+rVV10": 0.1, "optB88-vdW": 0.13, "RPBE": 0.18}, {"member": "TaSi₂(10-12)", "note": "SiIOCH3* has a pose 0.47 eV lower in rev-vdW-DF2 that counts as broken, though its Si–I distance is only 3.41 Å, so its energy depends on where a bond is taken to end. I* moves an atom of the slab by 1.39 Å, so it doesn't simply lie on the face as that was cut.", "rev-vdW-DF2": 0.24, "r²SCAN+rVV10": 0.21, "optB88-vdW": 0.23, "RPBE": 0.3}, {"member": "ZrSi₂(021)", "rev-vdW-DF2": 0.18, "r²SCAN+rVV10": 0.21, "optB88-vdW": 0.26, "RPBE": 0.3}], "agreement": {"margin": 0.05, "all methods but RPBE": {"on_each_member's_sign": {"agree": 4, "disagree": 0}, "on_each_pair's_order": {"agree": 4, "disagree": 0, "too_close_to_tell": 2}}, "all methods": {"on_each_member's_sign": {"agree": 3, "disagree": 0, "too_close_to_tell": 1}, "on_each_pair's_order": {"agree": 4, "disagree": 0, "too_close_to_tell": 2}}, "r²SCAN+rVV10 against rev-vdW-DF2": {"on_each_member's_sign": {"agree": 4, "disagree": 0}, "on_each_pair's_order": {"agree": 4, "disagree": 0, "too_close_to_tell": 2}, "mean_difference": 0.0125, "mean_absolute_difference_as_percent_of_the_mean_size": 18.3, "mean_absolute_difference_in_changes_between_members_as_percent_of_their_mean_size": 42.6}, "optB88-vdW against rev-vdW-DF2": {"on_each_member's_sign": {"agree": 4, "disagree": 0}, "on_each_pair's_order": {"agree": 4, "disagree": 0, "too_close_to_tell": 2}, "mean_difference": 0.0275, "mean_absolute_difference_as_percent_of_the_mean_size": 21.7, "mean_absolute_difference_in_changes_between_members_as_percent_of_their_mean_size": 57.4}, "RPBE against rev-vdW-DF2": {"on_each_member's_sign": {"agree": 3, "disagree": 0, "too_close_to_tell": 1}, "on_each_pair's_order": {"agree": 4, "disagree": 0, "too_close_to_tell": 2}, "mean_difference": 0.045, "mean_absolute_difference_as_percent_of_the_mean_size": 60.0, "mean_absolute_difference_in_changes_between_members_as_percent_of_their_mean_size": 122.2}}}]}